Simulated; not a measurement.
{"formula": "MgHg2Se3", "space_group": "Imm2", "property": "Seebeck coefficient against doping and temperature", "of": {"carriers": "holes"}, "method": {"name": "Boltzmann equation at a constant relaxation time, on r²SCAN's bands with spin–orbit coupling and without rVV10", "program": "The DFT code and BoltzTraP2 26.3.1", "known_error": "In our tests on 18 doped crystals with gaps under 1 eV in r²SCAN, it missed 76 measured coefficients by 24 μV/K in the median, and nine in ten by under 100."}, "notes": ["BoltzTraP2 interpolated the bands from 313 k-points that symmetry leaves distinct, and misses further points near the edges by about 1 meV.", "The undoped values hang on the gap, and the coefficient above all on the assumption that electrons and holes have the same relaxation time. At 300 K they hold only for a perfect crystal, since a real one's defects can outnumber so few carriers. At 300 K the coefficient can be tens of μV/K off, since the sums count no state over 18 kT from the Fermi level.", "Each mass is that of one parabolic band with as many holes and the same conductivity or Seebeck coefficient. Those are of the holes alone, and count the undoped crystal's own among them.", "The values without an axis are for grains of all orientations side by side.", "While one sign of carrier conducts, the coefficient depends on how the relaxation time changes with energy, and not on its length. The second set of values has scattering in proportion to the density of states, which in doped crystals missed measurements by more, nearly always falling short, and sometimes had the wrong sign.", "Doping only moves the Fermi level in the static crystal's bands, which is crude at 10²¹ per cm³. Phonon drag and polarons are left out, and whether the crystal can be so doped or so heated isn't calculated."], "caution": "Some of these results are doubtful; see the notes after them.", "values": {"net_doping_per_cm3": [1e+18, 1e+19, 1e+20, 1e+21], "seebeck_coefficient_microvolt_per_K": {"300 K": [481, 292, 143, 54], "600 K": [457, 420, 239, 102], "900 K": [-135, 379, 302, 140]}, "seebeck_coefficient_with_scattering_by_density_of_states_microvolt_per_K": {"300 K": [360, 180, 70, 25], "600 K": [-414, 231, 143, 50], "900 K": [-255, -313, 137, 75]}, "seebeck_coefficient_by_axis_microvolt_per_K": {"a": {"300 K": [461, 273, 133, 50], "600 K": [489, 408, 230, 94], "900 K": [-83, 396, 292, 131]}, "b": {"300 K": [532, 340, 166, 57], "600 K": [388, 443, 255, 112], "900 K": [-192, 345, 319, 157]}, "c": {"300 K": [506, 314, 148, 58], "600 K": [448, 429, 245, 106], "900 K": [-150, 374, 307, 142]}}, "conductivity_over_relaxation_time_1e18_per_ohm_m_s": {"300 K": [0.041, 0.39, 3.4, 28], "600 K": [0.039, 0.33, 3.1, 27], "900 K": [0.27, 0.34, 2.9, 26]}, "conductivity_over_relaxation_time_by_axis_1e18_per_ohm_m_s": {"a": {"300 K": [0.077, 0.72, 5.5, 43], "600 K": [0.061, 0.54, 5.0, 41], "900 K": [0.33, 0.51, 4.5, 38]}, "b": {"300 K": [0.017, 0.17, 1.9, 18], "600 K": [0.024, 0.19, 1.9, 18], "900 K": [0.23, 0.23, 1.9, 18]}, "c": {"300 K": [0.029, 0.29, 2.8, 24], "600 K": [0.032, 0.27, 2.6, 24], "900 K": [0.24, 0.29, 2.5, 23]}}, "undoped_seebeck_coefficient_microvolt_per_K": {"300 K": -611, "600 K": -306, "900 K": -201}, "undoped_seebeck_coefficient_with_scattering_by_density_of_states_microvolt_per_K": {"300 K": -747, "600 K": -355, "900 K": -226}, "undoped_seebeck_coefficient_by_axis_microvolt_per_K": {"a": {"300 K": -504, "600 K": -261, "900 K": -169}, "b": {"300 K": -721, "600 K": -352, "900 K": -233}, "c": {"300 K": -651, "600 K": -319, "900 K": -210}}, "undoped_conductivity_over_relaxation_time_1e18_per_ohm_m_s": {"300 K": 0.00017, "600 K": 0.043, "900 K": 0.34}, "undoped_conductivity_over_relaxation_time_by_axis_1e18_per_ohm_m_s": {"a": {"300 K": 0.00021, "600 K": 0.052, "900 K": 0.4}, "b": {"300 K": 0.00015, "600 K": 0.04, "900 K": 0.31}, "c": {"300 K": 0.00015, "600 K": 0.039, "900 K": 0.31}}, "undoped_carriers_of_each_sign_per_cm3": {"300 K": 420000000000000.0, "600 K": 1.3e+17, "900 K": 1.2e+18}, "fermi_level_below_the_valence_band_top_eV": {"300 K": [-0.07, -0.01, 0.07, 0.25], "600 K": [-0.22, -0.1, 0.03, 0.24], "900 K": [-0.35, -0.22, -0.03, 0.21]}, "conductivity_mass_in_electron_masses": {"300 K": [0.68, 0.71, 0.83, 1.0], "600 K": [0.85, 0.86, 0.9, 1.0], "900 K": [0.94, 0.95, 0.96, 1.1]}, "seebeck_mass_in_electron_masses": {"300 K": [0.91, 0.96, 1.2, 1.8], "600 K": [1.3, 1.3, 1.4, 1.8], "900 K": [1.6, 1.6, 1.6, 1.8]}, "highest_power_factor_over_relaxation_time_1e10_W_per_m_K2_s": {"300 K": 8.3, "600 K": 28, "900 K": 52}, "doping_at_that_power_factor_per_cm3": {"300 K": 6e+20, "600 K": 1e+21, "900 K": 1e+21}, "seebeck_coefficient_at_that_power_factor_microvolt_per_K": {"300 K": 68, "600 K": 102, "900 K": 140}, "with_a_coefficient_of_at_least_100_microvolt_per_K": {"highest_power_factor_over_relaxation_time_1e10_W_per_m_K2_s": {"300 K": 7.9}, "doping_at_that_power_factor_per_cm3": {"300 K": 2e+20}, "seebeck_coefficient_at_that_power_factor_microvolt_per_K": {"300 K": 101}}, "gap_of_these_bands_eV": 0.45}, "structure": {"cell": {"a": 4.314, "b": 12.865, "c": 6.041}, "sites": [["Mg", "2a", 0, 0, 0], ["Hg", "4d", 0, 0.3343, 0.0058], ["Se", "2b", 0, 0.5, 0.2712], ["Se", "4d", 0, 0.1619, 0.2479]], "relaxed_in": "r²SCAN+rVV10", "starting_structure": "a calculated one from the Alexandria database"}, "ground_state": {"method": "r²SCAN+rVV10", "program": "dft", "energy_above_hull_meV_per_atom": 36, "magnetic_order": "none"}, "notes_on_the_results": {"notes": ["The undoped crystal's own electrons and holes change the coefficient by 10 μV/K or more up to 10¹⁸ per cm³ at 600 K and up to 10¹⁹ at 900 K, and the second set's often at heavier doping and lower temperature too. Those values, of which some even have their sign reversed, hang on the gap, and on giving electrons and holes the same relaxation time. r²SCAN usually makes a gap too narrow. HSE06 gives these bands a gap of 0.88 eV.", "The bands have a gap of 0.45 eV, against a gap of 0.53 eV without spin–orbit coupling.", "Within 0.3 eV of their top, the valence bands have maxima at Γ (one valley) and at Γ (one valley, 0.06 eV lower).", "The highest power factor is sought among the dopings of 10¹⁷ to 10²¹ per cm³ that give the coefficient the carriers' own sign, and leave the Fermi level within 0.5 eV of the gap. At 600 and 900 K it is still rising at one of those limits. At 300 K its coefficient is under 100 μV/K in size, so the carriers' own conduction of heat would leave a poor thermoelectric.", "The remaining notes are on the crystal's structure and ground state.", "In r²SCAN+rVV10, a gap as narrow as this crystal's is often half the real one, or less."]}, "run_times": {"this_property": ["r²SCAN single point, 2 runs (6 atoms): 7 s (72 k-points) and 12 s (240 k-points) on 4 vCPUs (Intel Xeon 6975P-C).", "r²SCAN single point with band energies, 2 runs (6 atoms, 135 k-points): 13 s (bands at 4 k-points) and 34 s (bands at 136 k-points) on 4 vCPUs.", "r²SCAN+SOC single point with band energies, 4 runs (6 atoms, 120 k-points): from 16 s (bands at 25 k-points) to 35 s (bands at 130 k-points) on 16 vCPUs (AMD EPYC), summing to 1.7 min.", "BoltzTraP2, band interpolation and Boltzmann transport (6 atoms, 10 bands, 313 irreducible k-points): 14 s on 4 vCPUs (AMD EPYC).", "BoltzTraP2, band interpolation and search for valleys (6 atoms, 10 bands, 313 irreducible k-points): 16 s on 4 vCPUs (AMD EPYC).", "Together these used 34 vCPU-minutes."]}}